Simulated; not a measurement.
{"formula": "Ca3Ga3TaSi2O14", "space_group": "P321", "property": "the electronic and static permittivities, Born charges and optical vibrations at Γ", "method": {"name": "the dielectric response, starting from the crystal as relaxed in B3LYP", "program": "our DFT code", "run_in": "B3LYP", "by_quantity": ["birefringence: B3LYP, of the electrons alone, at long wavelengths; in size", "refractive index: B3LYP, of the electrons alone, at long wavelengths"], "in_general": "Perturbation theory gives the electronic permittivity and, except in most magnets, the Born charges. Where it can't take the ground state's functional, another stands in. Harmonic vibrations give the ions' part. Against measurements, r²SCAN's electronic permittivity was typically 5% off (HSE06's 2%), at worst 31% high or 66% low, and the top frequency 3%. Across 120 crystals, r²SCAN's static permittivity was typically 4% off below 20, and 21% above. Our DFT code gives the electrons' response and force constants. A repeat uses VASP. Our own scripts take slopes where runs give only forces or Berry phases, impose symmetry and sum rules, find the modes, and apply Gonze and Lee's formulas.", "caveats": ["Our DFT code calculated the response to a field and the vibrations at Γ by perturbation theory in B3LYP, for the relaxed crystal. The force constants come from a coarser k-mesh than usual, and are corrected by the change that r²SCAN shows between the two. The field's k-mesh was a little too coarse. So the response is corrected by two thirds of the change that r²SCAN shows from that mesh to a converged one, since HSE06's electronic permittivity changed by about that share in our tests."]}, "caution": "Some of these results are doubtful; see the notes after them.", "structure": {"cell": {"a": 8.217, "c": 5.007}, "sites": [["Ca", "3e", 0.4206, 0, 0], ["Ga", "3f", 0.7402, 0, 0.5], ["Ta", "1a", 0, 0, 0], ["Si", "2d", "1/3", "2/3", 0.5505], ["O", "2d", "1/3", "2/3", 0.232], ["O", "6g", 0.0898, 0.2248, 0.2342], ["O", "6g", 0.1548, 0.6744, 0.6872]], "relaxed_in": "B3LYP", "starting_structure": "a measured one from the Crystallography Open Database"}, "values": {"electronic_permittivity": 3.13, "static_permittivity": null, "refractive_index": 1.768, "birefringence": 0.058, "lowest_optical_vibration_at_Γ_in_cm⁻¹": 33, "highest_vibration_at_Γ_without_the_longitudinal_shift_in_cm⁻¹": 992, "highest_vibration_at_Γ_with_the_longitudinal_shift_in_cm⁻¹": 1035}, "notes_on_the_results": {"notes": ["Our DFT code calculated the response to a field and the vibrations at Γ by perturbation theory in B3LYP, for the relaxed crystal. The force constants come from a coarser k-mesh than usual, and are corrected by the change that r²SCAN shows between the two. The field's k-mesh was a little too coarse. So the response is corrected by two thirds of the change that r²SCAN shows from that mesh to a converged one, since HSE06's electronic permittivity changed by about that share in our tests. Uncorrected, its mean is 3.11.", "Electronic permittivity ε∞, with the ions held: 3.06 in the plane of a and b and 3.26 along c, with a mean of 3.13. Well below the gap and above the vibrations, the mean gives a refractive index of 1.768, and the birefringence is 0.058, with the higher index for a field along c.", "Born charges in e, as means over directions, with their range over an element's sites: Ca +2.47, Ga +2.98, Ta +5.83, Si +3.12, O −2.19 to −1.81.", "The static permittivity is too unsure to count as a result. It rests on a polar vibration so soft, at 33 cm⁻¹, that a small error in the forces would change it by more than a fifth. As calculated, the static permittivity would be 57.9 in the plane of a and b and 23.0 along c, with a mean of 46.3. The polar vibrations' mean frequency, weighted by what each adds and taken over inverse squares, is only roughly 37 cm⁻¹.", "Optical vibrations at Γ, without the longitudinal shift, run from 33 to 992 cm⁻¹, and number 66. The lowest one's kinetic energy is 79% Ca and 16% O, and the highest one's 57% O and 43% Si. With the field that a long polar wave brings, the highest frequency in any direction is 1035 cm⁻¹."], "on_the_method": {"caveats": ["The static permittivity is too unsure to count as a result. It rests on a polar vibration so soft, at 33 cm⁻¹, that a small error in the forces would change it by more than a fifth."]}}, "run_times": {"this_calculation": ["Our DFT code, B3LYP DFPT Γ-point phonons with their ground state (23 atoms, 16 k-points): 15 min on 16 vCPUs (AMD EPYC).", "Our DFT code, r²SCAN DFPT Γ-point phonons with their ground state, 2 runs (23 atoms): 2.3 min (16 k-points) and 3.4 min (36 k-points) on 16 vCPUs (AMD EPYC).", "Our DFT code, B3LYP single point (23 atoms, 9 k-points): 48 s on 16 vCPUs (AMD EPYC).", "Our DFT code, B3LYP DFPT permittivity and Born charges with their ground state (23 atoms, 9 k-points): 2.8 min on 16 vCPUs (Intel Xeon).", "Our DFT code, r²SCAN DFPT permittivity and Born charges with their ground state (23 atoms, 9 k-points): 80 s on 4 vCPUs (Intel Xeon).", "Our DFT code, r²SCAN DFPT permittivity and Born charges with their ground state (23 atoms, 36 k-points, 6×6×6 k-mesh for the field's response in a reduced basis): 3.0 min on 16 vCPUs (AMD EPYC).", "Together these used 7.4 vCPU-hours."]}}